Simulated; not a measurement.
{"formula": "Pt", "space_group": "Fm-3m", "property": "the elastic constants, and the bulk, shear and Young's moduli", "method": {"name": "small strains, starting from the crystal as relaxed in vdW-DF-cx", "program": "VASP 6.6.1", "run_in": "vdW-DF-cx", "as_run": ["VASP strained the relaxed crystal, in vdW-DF-cx."], "in_general": "The cell is strained slightly along each independent direction, its atoms are relaxed, and the elastic constants are read from the stresses, in the ground state's own method and magnetic order. The moduli are Hill's means for a dense polycrystal at 0 K. They say how a perfect crystal gives at first, and nothing of when it yields or breaks. Our DFT code, VASP or ABINIT gives the forces and stresses, and our own scripts fit the constants to them. Outside our DFT code they also relax the atoms, and they correct VASP's stress for its cutoff."}, "notes": ["VASP strained the relaxed crystal, in vdW-DF-cx."], "values": {"bulk_modulus_in_GPa": 282, "shear_modulus_in_GPa": 61, "Young's_modulus_in_GPa": 170}, "structure": {"cell": {"a": 3.927}, "sites": [["Pt", "4a", 0, 0, 0]], "relaxed_in": "vdW-DF-cx", "starting_structure": "a measured one from the Crystallography Open Database"}, "notes_on_the_results": {"notes": ["Elastic constants in GPa (atoms relaxed under strains of about 2%): C₁₁ = 346, C₁₂ = 250, C₄₄ = 71.1.", "A polycrystal, by Hill's mean: bulk modulus 282 GPa, shear modulus 60.9 GPa, Young's modulus 170 GPa, Poisson's ratio 0.40."]}, "run_times": {"this_calculation": ["The learned potential PET-OMat, finite-difference Hessian to precondition DFT's relaxation, 2 runs (1 atom): 1 s each on 4 vCPUs (AMD EPYC).", "VASP, vdW-DF-cx relaxation in a fixed cell for the elastic constants, 2 runs (1 atom, 29×29×29 k-mesh, 1 step): 84 s to 1.7 min each on 16 vCPUs (AMD EPYC).", "Together these used 49 vCPU-minutes."]}}